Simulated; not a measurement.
{"formula": "BaY5Ag6", "space_group": "Cmmm", "property": "optical response and colour of a metal", "method": {"name": "r²SCAN", "program": "dft", "known_error": "In our tests on 21 metals, its reflectance near 633 nm missed the measured one by 4 percentage points in the median, but by 19 to 28 in copper, TiN and AuAl₂, and in an earlier test by 38 in VN."}, "notes": ["The spectrum is that of independent particles, without local fields or spin–orbit coupling. The free electrons' damping isn't calculated, but taken as 0.1 eV. The transitions between bands are smeared by 0.1 eV, and their lifetimes, which would smooth peaks and dips, are left out.", "A reflectance is a flat surface's at normal incidence, and the colour is that of its mirror reflection in daylight. They and ε are means over polarisations. The film is free-standing and has that mean ε, and the sunlight is AM1.5G. The sphere is far smaller than the wavelength, and a value for a range is a mean over photon energy.", "r²SCAN puts the filled d bands of Ag too high, so any transitions from them begin too low, in a true metal by some tenths of an eV.", "The lowest plasmon is taken as the first energy at which ε₁ rises through zero with an ε₂ under 2, or under 5 if that zero is sharp. The strongest peak of energy loss can lie far higher. Over 8 eV ε₁ often grazes zero, so the plasmon can be many eV wide, and another zero could have counted. Its energy hasn't been tested against measurement."], "values": {"unscreened_plasma_energy_of_free_electrons_eV": 3.85, "least_unscreened_plasma_energy_over_polarisations_eV": 3.7, "polarisation_of_plasmon_and_onset": "none, as they are those of the mean ε", "lowest_plasmon_eV": 10.94, "interband_onset_eV": null, "reflectance_percent": {"450 nm": 38, "550 nm": 37, "633 nm": 47, "650 nm": 49}, "permittivity_at_633_nm": {"ε1": -2.8, "ε2": 6.6}, "interband_ε2": {"0.5 eV": 74, "0.75 eV": 44, "1 eV": 26, "1.25 eV": 13, "1.5 eV": 6.9, "2 eV": 6.5, "3 eV": 6.5, "5 eV": 4.6}, "plasmonic_quality_−ε1/ε2_at_633_nm": 0.42, "colour_CIELAB": {"L*": 69, "a*": 8, "b*": 3, "C*": 8}, "sunlight_absorbed_by_an_opaque_piece_percent": 40, "daylight_through_a_10_nm_film_percent": 52, "width_of_hyperbolic_range_eV": 0.0, "absorption_of_a_small_sphere_in_water_um2_per_um3": {"400 to 700 nm": 31, "700 to 1350 nm": 8.2}, "mean_interband_ε2_from_800_to_2500_nm": 29}, "structure": {"cell": {"a": 5.2, "b": 15.708, "c": 7.406}, "sites": [["Ba", "2a", 0, 0, 0], ["Y", "2d", 0, 0, 0.5], ["Y", "4i", 0, 0.3302, 0], ["Y", "4j", 0, 0.335, 0.5], ["Ag", "4l", 0, 0.5, 0.2799], ["Ag", "8n", 0, 0.1766, 0.2634]], "relaxed_in": "r²SCAN", "starting_structure": "a guess, made by putting other elements into a known structure and scaling its cell"}, "ground_state": {"method": "r²SCAN", "program": "dft", "energy_above_hull_meV_per_atom": 61, "magnetic_order": "none"}, "notes_on_the_results": {"notes": ["The free electrons' plasma energy is 3.85 eV (4.1 along a, 3.7 along b and 3.8 along c). The mean ε₁ first rises through zero at 2.32 eV, but with an ε₂ of 6.7 that is too damped to count as a plasmon. The lowest zero that is sharp, or has little loss, is the plasmon at 10.94 eV.", "Up to 8 eV, the mean ε₂ of the transitions between bands has local peaks of 7.8 at 2.6 eV, 8.3 at 4.2 eV and 6.7 at 5.8 eV. It is already over 1 at 0.3 eV, the lowest energy that is looked at, so no onset is given. A clear window, in which it stays under 1 just above the plasmon, is looked for only where the plasmon lies under 5 eV.", "Between 0.5 and 5 eV, a small sphere of it in water absorbs with its most prominent peak at 4.82 eV, where its cross-section for each volume is 80 μm² per μm³ and ε is −1.1 + 4.5i for the polarisation that absorbs most. The sphere's plasmon needs ε₁ near −3.5 and a small ε₂.", "From 2.29 eV to 3.01 eV, ε₁ is negative for one polarisation and positive for another, and that is the widest of several such stretches. But to count as hyperbolic it has to be larger in size than ε₂ in both, and no such range is 0.05 eV wide. Within that stretch it comes nearest at 2.33 eV, where ε is −0.35 + 7.3i along a, 0.26 + 6.3i along b and 0.36 + 6.7i along c."]}, "run_times": {"this_property": ["r²SCAN single point with independent-particle optics (12 atoms, 192 k-points, 96-point k-mesh for the optics, 205 bands, k·p interpolation between the k-points): 2.7 min on 4 vCPUs (AMD EPYC)."]}}